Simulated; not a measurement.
{"formula": "Be(NH3)4Cl2", "space_group": "Pna2_1", "property": "refractive index and optical absorption", "method": {"name": "r²SCAN+rVV10 by independent particles, moved to HSE06's gap, without excitons, local fields, phonons or spin–orbit coupling", "program": "dft", "known_error": "In our tests on three crystals of molecules or rare-gas atoms the refractive index was 6 to 9% too high, partly because their relaxed cells are denser than the measured ones."}, "notes": ["The onsets rest on HSE06's gap, which is too narrow in such crystals, and leave out excitons, which lower a real edge and so take back much of that error, or reverse it. In our two tests, that gap lay 0.3 and 0.4 eV above the measured edge of absorption.", "The remaining notes are on the crystal's structure and ground state.", "In a crystal of molecules, the gap in r²SCAN+rVV10 was typically 35 to 45% narrower than by G₀W₀ in our tests."], "structure": {"cell": {"a": 9.271, "b": 11.74, "c": 6.61}, "sites": [["Be", "4a", 0.2447, 0.0773, 0.0013], ["N", "4a", 0.0583, 0.0944, 0.0078], ["N", "4a", 0.1783, 0.6237, 0.7233], ["N", "4a", 0.1892, 0.6592, 0.3078], ["N", "4a", 0.2143, 0.4357, 0.4647], ["H", "4a", 0.0035, 0.0186, 1.0095], ["H", "4a", 0.0263, 0.1385, 0.1334], ["H", "4a", 0.0231, 0.1379, 0.8835], ["H", "4a", 0.0738, 0.6485, 0.7022], ["H", "4a", 0.0795, 0.656, 0.2959], ["H", "4a", 0.134, 0.404, 0.5533], ["H", "4a", 0.1754, 0.559, 0.8279], ["H", "4a", 0.186, 0.4179, 0.3177], ["H", "4a", 0.2172, 0.7424, 0.3338], ["H", "4a", 0.1974, 0.8855, -0.0064], ["H", "4a", 0.2322, 0.6895, 0.7894], ["H", "4a", 0.2673, 0.1401, 0.6703], ["Cl", "4a", 0.0319, 0.1819, 0.5002], ["Cl", "4a", 0.1487, 0.3887, 0.9851]], "relaxed_in": "r²SCAN+rVV10", "starting_structure": "a calculated one from the Materials Project"}, "values": {"refractive_index_at_long_wavelengths": 1.57, "electronic_permittivity": 2.48, "refractive_index_at_589_nm": 1.59, "refractive_index_at_589_nm_by_polarisation": {"along a": 1.59, "along b": 1.59, "along c": 1.6}, "birefringence_at_long_wavelengths": 0.012, "birefringence_at_589_nm": 0.012, "abbe_number": 53, "onset_of_direct_absorption_at_1_per_μm_eV": 6.34, "onset_above_band_gap_eV": 0.02, "onset_of_direct_absorption_at_10_per_μm_eV": 7.0, "direct_absorption_at_589_nm_per_μm": 0, "efficiency_of_an_ideal_solar_cell_0.5_μm_thick_by_direct_absorption_percent": 0.0}, "ground_state": {"method": "r²SCAN+rVV10", "program": "dft", "energy_above_hull_meV_per_atom": 0, "magnetic_order": "none"}, "notes_on_the_results": {"notes": ["Every transition is moved up by 0.93 eV, which makes the least direct gap 6.32 eV, as in HSE06. That is also its band gap.", "The transition across r²SCAN+rVV10's least direct gap, at Γ, is allowed: its Kane energy 2|p|²/m is 4.11 eV, as a mean over polarisations (2.2 along a, 4.1 along b and 6.1 along c). That is summed over the 3 transitions within about 0.03 eV of the lowest. Another strong transition lies only 0.08 eV higher, and isn't counted.", "The polarisations' onsets lie close together: their spread, from where one reaches 1 per μm to where all do, is 0.04 eV.", "Up to 13 eV, the mean ε₂, smoothed by 0.1 eV, has peaks of 3.6 at 9.0 eV and 2.6 at 12.0 eV."]}, "run_times": {"this_property": ["HSE06 single point with band energies (76 atoms, 12 k-points, bands at 7 k-points): 62 s on 32 vCPUs (Intel Xeon).", "r²SCAN+rVV10 single point with independent-particle optics (76 atoms, 24 k-points, 12-point k-mesh for the optics, 274 bands, k·p interpolation between the k-points): 52 s on 16 vCPUs (AMD EPYC).", "r²SCAN+rVV10 single point with independent-particle optics (76 atoms, 24 k-points, 1 k-point for the optics, 121 empty bands): 30 s on 16 vCPUs (AMD EPYC).", "Together these used 55 vCPU-minutes."]}}